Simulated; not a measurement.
{"formula": "CrMn6GaN2", "space_group": "P4/mmm", "property": "orbital make-up of the electronic states", "method": {"name": "r²SCAN, with Löwdin's projections of the states", "program": "our DFT code", "known_error": "In our tests on 61 crystals, our DFT code and VASP agreed within 0.05 eV on a centre and 1 point on a share nine times in ten, but another choice of orbitals often changes a share by 10 to 60% of itself, and typically moves a centre by 0.1 eV, or by 0.3 for an early metal's d and 0.7 for a metal's p."}, "notes": ["Our DFT code projects the states on free atoms' orbitals, made orthogonal by Löwdin's method, and our own script averages over energy, so counts and shares are approximate.", "A shell's centre is the mean energy of the middle 80% of its filled states, over all its element's atoms, and its marks are the means around their 10% and 90% points. Its count includes its share of the bonds, so a formally empty shell has one too.", "What a shell has below the lowest energy that is counted, as in the 2s bands of N, O and F, is left out, so its count can be short.", "Energies are from the Fermi level, and states are counted down to −12 eV, or −17 for Ga 4s. A shell may have gaps between its marks, so its centre is a mean and needn't be a level. Weight in a distant band can pull a mark far out, and the centre too.", "Densities of states are of both spins, and are converged to about 5%, except beside narrow peaks and in dips. Those at the Fermi level are averaged over about 0.1 eV, so beside a steep edge they take in its tail.", "The rest of the states lies in shells that aren't named, such as most elements' outer s, or in no orbital, as between the atoms. Most metals' empty p shells aren't projected on, so their neighbours' counts and shares take in part of that weight.", "The remaining notes are on the crystal's structure and ground state.", "r²SCAN can give a metal moments that are too large, or that the real one lacks, and can choose the wrong order.", "r²SCAN's large moments on Mn made several metals' volumes over 5% too large in our tests."], "values": {"filled_shells": {"Cr 3d": {"electrons_per_atom": 4.9, "centre_eV": -2.57, "lower_mark_eV": -3.6, "upper_mark_eV": -1.3}, "Mn 3d": {"electrons_per_atom": 5.6, "centre_eV": -3.16, "lower_mark_eV": -5.6, "upper_mark_eV": -1.2}, "Ga 4s": {"electrons_per_atom": 1.4, "centre_eV": -7.11, "lower_mark_eV": -8.9, "upper_mark_eV": -1.8}, "Ga 4p": {"electrons_per_atom": 2.9, "centre_eV": -3.22, "lower_mark_eV": -6.2, "upper_mark_eV": -0.7}, "N 2p": {"electrons_per_atom": 4.4, "centre_eV": -6.33, "lower_mark_eV": -8.0, "upper_mark_eV": -2.8}}, "states_at_the_fermi_level_per_eV_per_atom": 0.32, "mean_states_per_eV_per_atom_in_ranges_from_the_fermi_level": {"−1.5 to 0 eV": 0.47, "−0.3 to 0 eV": 0.4, "0 to 0.3 eV": 0.32, "0 to 1.5 eV": 0.74}, "shares_at_the_fermi_level_percent": {"Mn 3d": 69, "Ga 4p": 11, "Cr 3d": 5, "N 2p": 3, "Ga 4s": 1, "the rest": 10}, "states_at_the_fermi_level_per_eV_per_atom_of_its_element": {"Cr 3d": 0.17, "Mn 3d": 0.37, "Ga 4s": 0.024, "Ga 4p": 0.35, "N 2p": 0.056}}, "structure": {"cell": {"a": 4.011, "c": 7.814}, "sites": [["Cr", "1a", 0, 0, 0], ["Mn", "1c", 0.5, 0.5, 0], ["Mn", "1d", 0.5, 0.5, 0.5], ["Mn", "4i", 0, 0.5, 0.252], ["Ga", "1b", 0, 0, 0.5], ["N", "2h", 0.5, 0.5, 0.2523]], "relaxed_in": "r²SCAN", "starting_structure": "a calculated one, made by putting other elements into a structure from the Materials Project or the Crystallography Open Database and relaxing it with the learned potential PET-OMat"}, "ground_state": {"method": "r²SCAN", "program": "our DFT code", "energy_above_hull_meV_per_atom": 7, "magnetic_order": "ferrimagnetic"}, "notes_on_the_results": {"notes": ["Within 1.5 eV of the Fermi level the density of states, per eV and atom and averaged over about 0.1 eV, is highest (1.42) at +1.35 eV. Within 1.5 eV of the Fermi level it is lowest (0.30) at +0.05 eV."]}, "run_times": {"this_property": ["Our DFT code, r²SCAN single point with density of states (10 atoms, 405 k-points, 2,304-point k-mesh for the density of states, spin-polarised): 33 s on 16 vCPUs (AMD EPYC)."]}}